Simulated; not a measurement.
{"formula": "YZr2Cu", "space_group": "Immm", "property": "electric field gradients and quadrupole couplings", "method": {"name": "r²SCAN", "program": "dft", "known_error": "In our tests on 74 crystals, 83 quadrupole couplings of various elements lay typically 10% from the measured ones, and within 25% four times in five, though small ones can be far off."}, "notes": ["The gradients are for atoms at rest. Vzz is the tensor's principal value of largest size. A coupling is the size of eQVzz/h, for the isotope's tabulated quadrupole moment Q (Stone, IAEA, INDC(NDS)-0833, 2021)."], "caution": "Some of these results are doubtful; see the notes after them.", "values": {"sites": {"Y": {"Vzz_1e21_V_per_m2": 7.92, "asymmetry": 0.6}, "Zr": {"Vzz_1e21_V_per_m2": 7.4, "asymmetry": 0.3, "isotope": "91Zr", "quadrupole_coupling_size_MHz": 31.5, "highest_NQR_line_MHz": 9.29}, "Cu": {"Vzz_1e21_V_per_m2": 1.05, "asymmetry": 0.07, "Vzz_axis": "along b", "isotope": "63Cu", "quadrupole_coupling_size_MHz": 5.6, "highest_NQR_line_MHz": 2.8}}}, "structure": {"cell": {"a": 3.32, "b": 4.962, "c": 10.8}, "sites": [["Y", "2a", 0, 0, 0], ["Zr", "4j", 0.5, 0, 0.2898], ["Cu", "2c", 0.5, 0.5, 0]], "relaxed_in": "r²SCAN", "starting_structure": "a calculated one from the Alexandria database"}, "ground_state": {"method": "r²SCAN", "program": "dft", "energy_above_hull_meV_per_atom": 80, "magnetic_order": "none"}, "notes_on_the_results": {"notes": ["By Löwdin's projections, Cu's d orbitals hold 9.68 electrons, and dxy + dx²−y² − (dxz + dyz)/2 − dz² is −0.01, with z along the axis of Vzz. These counts move charge from anions to cations, so they compare only between sites with like neighbours, and to about 0.03 electron. A positive imbalance makes Vzz more positive, but uneven p orbitals, which aren't counted, often outweigh it.", "At Y and Zr, a coarser mesh of k-points may change the gradient by up to a quarter, or by 0.04 × 10²¹ V/m² where it is small."]}, "run_times": {"this_property": ["r²SCAN single point with electric field gradients, 2 runs (4 atoms): 10 s (5,184 k-points) and 57 s (12,288 k-points) on 16 vCPUs.", "r²SCAN single point (4 atoms, 2,560 k-points): 55 s on 4 vCPUs (Intel Xeon).", "Together these used 22 vCPU-minutes."]}}